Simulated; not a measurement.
{"formula": "Pb2ZrTiO6", "space_group": "R3m", "property": "point defect", "of": {"defect": "W on Ti's site"}, "method": {"name": "DD-RSH-CAM supercell at one k-point, with the atoms relaxed from where r²SCAN left them after a search in PBEsol, and corrected for its size", "program": "VASP 6.6.1, with our DFT code for the band gap and the permittivities, and pydefect 0.10.1 for the correction", "known_error": "Only four levels of V to Ni in semiconductors were checked, which were 0.5 eV from measured ones on average and up to 1.2; those tests had no relaxation in the hybrid and no 4d or 5d guest. This method failed a later check on impurities of many sorts, though it would have passed without the cases in Ge. It missed 6 of 24 measured levels, and we allowed at most a fifth. With each missed one put at a band edge, it was off by 19% of the gap on average, and a guess of mid-gap by 28%. That leaves out 82 more, which it hadn't settled or hadn't been run for. Of the 17 in hosts other than Ge it missed 3, and was off by 14%, against that guess's 25%."}, "notes": ["Charges from +2 to −4 were calculated, in a supercell of 60 atoms whose images lie 10.0 Å apart. There, at one mean-value k-point, away from Γ, VASP relaxed 43 defect structures with PBEsol, and then, with r²SCAN, the best at each charge that the defect held. A relaxation stops, often at its first step in the second functional, once it is predicted to gain under 4 meV more in the first or 8 meV in the second, and that gain is counted. One that runs out of steps may have up to 50 meV left. The size correction (after Kumagai and Oba) uses a static permittivity of 30 to 171 by axis.", "Where W has a partly filled d or f shell, its levels are less sure, since its starting structures and spins come from semilocal functionals, and a hybrid too can misplace such a shell.", "Each charge's spin was chosen at a k-point that splits degenerate levels, and in PBEsol unless another came close there, so a higher one may be the true one. Only the nearest neighbours are listed, so longer bonds may be left out.", "Spin–orbit coupling is left out, though it is strong in the 5d shell of W, so any level or spin that involves that shell is less sure.", "The remaining notes are on the crystal's structure and ground state.", "In a wide-gap oxide of Ti, V, Nb, Ta, Mo or W, the gap in r²SCAN is typically 0 to 15% below the measured edge of absorption, by our tests."], "caution": "Some of these results are doubtful; see the notes after them.", "structure": {"cell": {"a": 5.735, "c": 14.245}, "sites": [["Pb", "3a", 0, 0, 0], ["Pb", "3a", 0, 0, 0.4975], ["Zr", "3a", 0, 0, 0.7296], ["Ti", "3a", 0, 0, 0.2297], ["O", "9b", 0.1667, 0.8333, 0.2936], ["O", "9b", 0.1768, 0.8232, 0.7987]], "relaxed_in": "r²SCAN", "starting_structure": "a calculated one from the Materials Project"}, "values": {"host_band_gap_eV": 4.36, "stable_charges": null, "transition_levels": [{"charges": "+2/+1", "above_valence_band_eV": 2.88, "below_conduction_band_eV": 1.47}, {"charges": "+1/-2", "above_valence_band_eV": null, "below_conduction_band_eV": null}], "capture_of_a_carrier": {"charge_before": 1, "captures": "hole", "zero_phonon_line_eV": 2.88, "relaxation_energy_eV": 1.08, "mean_phonon_energy_meV": 83, "huang_rhys_factor": null, "classical_barrier_to_nonradiative_capture_eV": 0.76, "emission_peak_if_radiative_eV": 1.81, "emission_width_at_300_K_eV": 0.73}}, "ground_state": {"method": "r²SCAN", "program": "our DFT code", "energy_above_hull_meV_per_atom": 31, "magnetic_order": "none"}, "notes_on_the_results": {"notes": ["VASP then relaxed the perfect cell and seven of the defect's structures in DD-RSH-CAM, on the same lattice. The perfect cell's atoms moved by up to 0.05 Å, which gained 0.11 eV, and the defect's structures were given the same moves beforehand. The valence-band top is the perfect cell's highest level, moved by r²SCAN's step from its k-point to the true top. The gap of 4.36 eV is DD-RSH-CAM's by our DFT code on r²SCAN's structure, less the 0.01 eV by which relaxing narrowed it at the cell's k-point. These values leave out spin–orbit coupling, which narrows the ground state's gap by 0.04 eV. DD-RSH-CAM's share of exact exchange falls from 100% at short range to 16% at long range, which is the inverse of the crystal's electronic permittivity, and is half way between at 0.3 Å. Where a band edge is made of d levels whose shell isn't full, DD-RSH-CAM's gap can be far too wide: by 1 to 3 eV in the monoxides from MnO to NiO (Liu et al., 2020, J. Phys.: Condens. Matter 32, 015502). In our tests it is 0.7 eV too wide in TiO₂, whose shell is empty, and in LiCoO₂, whose cobalt has no moment, it is 6.5 eV where HSE06 gives 4.2.", "The study in r²SCAN has these doubts. The energy at a charge of −3 turns on whether one of its orbitals shifts with a band edge from r²SCAN to HSE06, so neither that nor its levels are settled. The closed shell at a charge of −2 came out unstable beside a stable open one, from whose structure it wasn't started. So a lower form or spin of it may have been missed, and its energy and levels aren't settled. Whether a charge more negative than −2 is stable isn't known, since that turns on an energy that this method can't give. The hybrid started only from its structures, so a level beside a charge of −2 isn't settled here either.", "With r²SCAN, VASP also ran the states that are stable or nearly so in a larger supercell, of 130 atoms whose images lie 12.8 Å apart, but at a charge of −3, a carrier that was held in the first cell didn't stay localised there. So they all keep the first cell's energies, of which that state's is less sure than usual.", "As the Fermi level rises through the gap, the defect's charge seems to go from +2 to +1, then −2. (+2/+1) lies 2.88 eV above the valence-band top and 1.47 eV below the conduction-band bottom. (+1/−2) isn't settled, and came out 2.88 eV above the valence-band top and 1.47 eV below the conduction-band bottom. It takes more than one electron at once (negative U), and there the charge 0 lies 0.37 eV higher and −1 lies 1.01 eV higher.", "Counting from the valence-band top, the study from r²SCAN's energies, in HSE06's gap of 3.9 eV, has (+2/+1) at 2.95 eV; (+1/0) at 3.27 eV; (0/−1) at 3.39 eV; (−1/−3) at 3.70 eV. That puts (+2/+1) 0.93 eV, (+1/0) 0.61 eV, (0/−1) 0.49 eV and (−1/−3) 0.18 eV below HSE06's conduction-band bottom. Not all of that study's levels are settled.", "At a charge of +2, it has 6 O at 1.84 to 2.01 Å, where Ti had 6 O at 1.87 to 2.11 Å. At a charge of +1, with one unpaired electron and 82% of the atoms' spin on one W, it has 6 O at 1.82 to 2.03 Å, where Ti had 6 O at 1.87 to 2.11 Å. At a charge of −2, with four unpaired electrons and 93% of the atoms' spin on one W and two Ti, it has 6 O at 1.96 to 2.07 Å, where Ti had 6 O at 1.87 to 2.11 Å.", "The defect's own relaxation in DD-RSH-CAM gained 0.02 eV at +2, 0.07 eV at +1, 0.15 eV at 0, 0.51 eV at −1, 1.38 eV at −2 and 0.32 eV at −3.", "At a charge of +1 the defect can capture a hole from the valence-band top, which frees 2.88 eV. The atoms then move, by 5.9 amu^½ Å in mass-weighted distance, and give 1.08 eV to phonons, so the emission peaks at 1.81 eV. Of that relaxation, 0.37 eV is the correction for the cell's size, mostly for the ions' polarisation beyond it. The motion and its forces are only those within the cell. By the forces that set off that motion, the phonons' mean energy is 83 meV, and so the Huang–Rhys factor is 13. That makes the band 0.70 eV wide at half its height in the cold, and 0.73 eV at 300 K. The two states' parabolas cross 0.76 eV up, which is the classical barrier to capture without light. Any error in DD-RSH-CAM's gap passes into these energies. Stiff modes rule the phonons' mean energy, and far softer ones the atoms' motion, so that Huang–Rhys factor can't be trusted. This isn't the light of a transition within W's own d or f shells, which wasn't calculated. This hybrid's light wasn't checked against measurement.", "This defect has no settled list of stable charges in r²SCAN, HSE06 or DD-RSH-CAM, so the functionals aren't compared on those, or on whether it has donor or acceptor levels. The one level that can be compared is (+2/+1): r²SCAN, HSE06 and DD-RSH-CAM put it 76%, 73% and 66% of the way up their gaps, and differ by 10% of the gap. Levels that aren't settled in r²SCAN, HSE06 or DD-RSH-CAM are left out of this comparison, and the functionals may differ more on those. These results aren't independent: each hybrid starts from r²SCAN's structures and spins and tries no other charge, and r²SCAN takes HSE06's band edges.", "The remaining notes are on the crystal's structure and ground state.", "Another structure of this formula, one from the Materials Project in space group P4mm, lies 10 meV per atom below the crystal."]}, "run_times": {"this_property": ["Our DFT code, r²SCAN DFPT permittivity and Born charges with their ground state (10 atoms, 4×4×4 k-mesh, further k-points of its own for the field's response): 16 s on 4 vCPUs (AMD EPYC).", "Our DFT code, RPA@r²SCAN dielectric matrix at one q-point with its ground state (10 atoms, 4 k-points, 1,214 empty bands, 150 eV screening cutoff): 10 s on 16 vCPUs (AMD EPYC).", "Our DFT code, DD-RSH-CAM single point (10 atoms, 50 k-points): 21 s on 16 vCPUs (AMD EPYC).", "Our DFT code, DD-RSH-CAM's screened stand-in single point with band energies (10 atoms, 50 k-points, bands at 3 k-points): 44 s on 16 vCPUs (AMD EPYC).", "Our DFT code, r²SCAN single point (10 atoms, 4×4×4 k-mesh): 6 s on 4 vCPUs (AMD EPYC).", "Our DFT code, HSE06 single point with band energies (10 atoms, 50 k-points, bands at 3 k-points): 34 s on 16 vCPUs (AMD EPYC).", "Our DFT code, r²SCAN single point with band energies (10 atoms, 5×5×5 k-mesh, bands at 4 k-points): 7 s on 4 vCPUs (AMD EPYC).", "Our DFT code, r²SCAN DFPT Γ-point phonons, permittivity and Born charges with their ground state (10 atoms, 4×4×4 k-mesh, further k-points of its own for the field's response): 17 s on 16 vCPUs (AMD EPYC).", "Our DFT code, r²SCAN DFPT Γ-point phonons with their ground state (10 atoms, 320 k-points): 36 s on 16 vCPUs (AMD EPYC).", "pydefect, finite-size charge corrections, 53 runs: 2 to 5 s each on 4 vCPUs, summing to 2.1 min.", "Its runs, timed or not, include those on the perfect crystal, and the semilocal search for the defect's structures."]}}